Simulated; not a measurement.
{"step": "Hf(N(CH3)2)2(Cp)* → Hf(N(CH3)2)2* + (Cp)*", "abbreviations": {"Cp": "cyclopentadienyl, C5H5"}, "face": "HfN(100)", "about": "Part of a network of reactions for the thermal atomic layer deposition of HfN on itself. The slab was cut from the crystal at rev-vdW-DF2's lattice (a = 4.529 Å), and is 6.9 Å thick, with its lowest 50% of atoms held and Hf and N outermost. In rev-vdW-DF2 it had the lowest surface energy of 6 endings with the film's own formula, of 6 low-index faces that aren't polar, each in its smallest cell. In rev-vdW-DF2's tests of this slab with Cl, CO and an adatom, a finer k-mesh than the energies' moved an energy of adsorption by up to 0.02 eV (1.1%), a wider cell (where the site was the same) by 0.01 eV (0.6%), and more held layers by 0.07 eV (3.0%), where the percentages are of those energies' mean size. Its low work function can bring the program's warning of density in the vacuum, but 7.5 Å more vacuum moved the energies of NH₃, NH₂ and Br by at most 0.001 eV (0.1% of their binding). Vibrations are taken on a rigid slab, so by the reduced mass the stretch of a bond to one of its N, other than H's, can be a quarter or more too low.", "method": "Plane-wave PAW DFT in our DFT code. rev-vdW-DF2 made the structures and vibrations, from starts that learned potentials proposed, and r²SCAN+rVV10, optB88-vdW and RPBE are single points on those structures. optB88-vdW is close kin to rev-vdW-DF2, so their agreement shows little, and RPBE has no dispersion, so it binds large fragments too weakly. A star marks what is adsorbed. Each fragment is alone in its cell on a clean face, where a film that grows is crowded and rough. Energies are electronic, with no zero-point energy unless they say so. The slab is Hf60N60, with its lowest 60 atoms held, in a cell of 1.54 nm² by 25 Å, with a dipole correction. Its k-mesh is 2×2 shifted for structures and 3×3 shifted for energies, which are extrapolated from a Gaussian smearing of 0.2 eV. Each energy had a search for lower electronic states. rev-vdW-DF2's also tested for a magnet, and the other methods have spin only where it found one. Wavenumbers are with the slab held still, so by the reduced mass the stretch of a bond to one of its atoms is too low, by up to about half where that atom is much the lighter. Reactants and products are each at their lowest found, and apart, from runs that aren't among those timed here. Atoms count as bonded within 1.22 times the sum of their covalent radii plus 0.1 Å, and hollows of different stacking aren't told apart.", "search": "The learned potential PET-MAD began 32 scans, and refined the lowest, which it also tried at 24 other places. Another learned potential climbed from 32 copies of the lowest tops. DFT tried 3 of the lowest paths, and a lower one may exist. Moves between sites and conformers are taken to be faster than the step. One calculator jumped between all these structures, which is the likely cause of any warning on its trajectory's energy.", "known_errors": ["Against 15 barriers of small molecules on Ru, Rh, Ir and NiAl, derived from measurements (three are those of functionals that match molecular beams, one of them RPBE), the mean absolute error was 0.41 eV (46% of the mean size) in rev-vdW-DF2, 0.50 (55%) in r²SCAN+rVV10, 0.35 (39%) in optB88-vdW and 0.16 (18%) in RPBE. On average rev-vdW-DF2 put the 7 from the gas 0.56 eV (77%) too low, the 5 splittings on the surface 0.29 eV (31%) too low and the 3 recombinations 0.28 eV (22%) too high. In rev-vdW-DF2, 29 differences between them of over 0.2 eV (0.87 on average) were 58% off, and 86% had the right sign. So rev-vdW-DF2 missed our pass mark (0.2 eV and 25%, with differences under 50% off and 85% right in sign). RPBE met it. Trends between faces are barely tested. No measured case had a halogen, a precursor or a large ligand, or was on Mo or a silicide.", "In all 26 whole reactions that were checked against tabulated enthalpies (of metal halides, carbonyls and RuO₄), all four methods put the way from the gaseous precursor to the film too far uphill, by a mean 1.6 to 1.9 eV a molecule (47% to 57% of the mean size). Their spread doesn't show this error, and how it's shared among the steps is unknown.", "A random 162 steps were searched again on PET-MAD alone, about three times as hard and from another seed. In rev-vdW-DF2 its top was over 0.1 eV lower (about 14% of a typical barrier) in 24, and that much higher in 11. Only 10 of the lower ones were converged saddles that lead to the products, and those were at most 0.5 eV lower.", "As a test of the program alone, VASP made r²SCAN+rVV10 single points on the same structures for 1099 steps of smaller fragments without spin. Its barriers differed from our DFT code's by a mean 0.004 eV (0.6% of their mean size), and by at most 0.03."], "outcome": "The top is a saddle that was converged on DFT's forces, with a negative curvature along its mode. DFT relaxations from its two sides gave the structures before and after it. Those could stop at 0.05 eV/Å, so either may be a shelf and no true minimum. It's the highest point of a path of several stages, not all of which DFT followed.", "top_above_the_reactants_eV": {"rev-vdW-DF2": 1.21, "r²SCAN+rVV10": 1.19, "optB88-vdW": 1.17, "RPBE": 1.49, "range": "0.32 eV, 25% of their mean size (0.04 eV without RPBE)"}, "reaction_energy_eV": {"rev-vdW-DF2": 0.15, "r²SCAN+rVV10": 0.06, "optB88-vdW": 0.07, "RPBE": 0.19, "range": "0.13 eV, 111% of their mean size (0.09 eV without RPBE)", "signs": "agree"}, "rates": {"about": "By transition-state theory, at kT/h over the highest in free energy of the top and the two sides, with no tunnelling, diffusion or count of equivalent paths. Where two fragments meet, a constant is per site, and is to be multiplied by both coverages. The adsorbate's atoms vibrate harmonically on a rigid slab, with imaginary modes and those under 50 cm⁻¹ raised to that, which understates the entropy of what is loosely bound.", "°C": [200, 300, 400], "forward": {"rev-vdW-DF2_zero_point_change_to_the_top_eV": -0.13, "rev-vdW-DF2_prefactor_over_the_top_at_300_°C_per_s": "6.2e+12", "log10_rate_constant_per_s": {"rev-vdW-DF2": [1.3, 3.3, 4.8], "r²SCAN+rVV10": [1.5, 3.6, 5.0], "optB88-vdW": [1.6, 3.7, 5.1], "RPBE": [-1.8, 0.8, 2.7], "range": [3.4, 2.9, 2.4], "range_without_RPBE": [0.3, 0.4, 0.3]}}, "backward": {"rev-vdW-DF2_zero_point_change_to_the_top_eV": -0.03, "rev-vdW-DF2_prefactor_over_the_top_at_300_°C_per_s": "3.9e+11", "log10_rate_constant_per_s": {"rev-vdW-DF2": [0.6, 2.5, 3.9], "r²SCAN+rVV10": [-0.1, 1.9, 3.4], "optB88-vdW": [0.2, 2.1, 3.5], "RPBE": [-1.9, 0.4, 2.1], "range": [2.5, 2.1, 1.8], "range_without_RPBE": [0.7, 0.6, 0.5]}}}, "in_rev-vdW-DF2": {"apart": {"Hf(N(CH3)2)2(Cp)*": "Hf to 4 Hf and 1 N; N to 1 Hf (×2)", "Hf(N(CH3)2)2*": "Hf to 4 Hf and 1 N; N to 1 Hf (×2)", "(Cp)*": "C to 1 Hf (×2)"}, "along_the_path": {"before": {"eV_against_the_top_on_the_structures_mesh": -0.03, "parting_Hf1–C28_Å": 2.76, "bonded": "Hf to 4 Hf and 1 N; N to 1 Hf (×2); C to 1 Hf"}, "top": {"eV_against_the_top_on_the_structures_mesh": 0.0, "parting_Hf1–C28_Å": 3.22, "bonded": "Hf to 4 Hf and 1 N; N to 1 Hf (×2); C to 1 Hf"}, "after": {"eV_against_the_top_on_the_structures_mesh": -0.08, "parting_Hf1–C28_Å": 4.02, "bonded": "Hf to 4 Hf and 1 N; N to 1 Hf (×2); C to 1 Hf"}}, "at_the_top": {"bonds_to_the_slab_Å": {"Hf1–N(s)": [2.12], "Hf1–Hf(s)": [2.98, 3.07, 3.2, 3.28], "N6–Hf(s)": [2.38], "N15–Hf(s)": [2.32], "C28–Hf(s)": [2.6]}, "own_bonds_Å": {"Hf1–C2": 2.65, "Hf1–H4": 2.28, "C2–H4": 1.15, "Hf1–N6": 2.15, "C2–N6": 1.46, "N6–C7": 1.46, "Hf1–N15": 2.24, "C11–N15": 1.48, "N15–C16": 1.47, "C20–C22": 1.41, "C22–C24": 1.43, "C24–C26": 1.4, "C20–C28": 1.45, "C26–C28": 1.46}, "bader_charge_e": -0.9, "bader_charges_e": {"Hf1": 1.36, "C2": 0.25, "N6": -1.23, "C7": 0.34, "C11": 0.28, "N15": -1.22, "C16": 0.3, "C20": -0.14, "C22": -0.15, "C24": -0.11, "C26": -0.13, "C28": -0.27}, "work_function_eV": {"clean": 2.87, "with_it": 2.73}, "d_band_centre_of_the_bonded_atoms_when_clean_eV": 1.44, "largest_move_of_a_slab_atom_Å": 0.19, "wavenumbers_cm-1": "41i 55 63 74 93 116 133 141 151 155 157 166 179 193 207 219 234 237 247 259 287 310 320 353 369 470 487 581 591 662 683 716 778 810 831 846 885 896 936 970 1015 1033 1038 1040 1065 1066 1078 1097 1104 1112 1127 1194 1195 1203 1276 1324 1356 1366 1382 1384 1394 1411 1412 1416 1425 1433 1439 1441 1451 1496 2431 2756 2805 2835 2842 2859 2867 2876 2906 2921 2942 3051 3052 3080 3086 3097 3104", "structure_Å": "Hf1 0.00 0.00 2.10; C2 2.34 0.80 3.03; H3 2.33 0.91 4.13; H4 2.15 -0.31 2.80; H5 3.38 0.94 2.66; N6 1.36 1.65 2.37; C7 1.32 2.97 3.00; H8 1.09 2.91 4.08; H9 0.56 3.60 2.51; H10 2.30 3.48 2.88; C11 -2.02 2.15 2.98; H12 -1.22 2.76 2.55; H13 -1.86 2.05 4.07; H14 -2.98 2.68 2.83; N15 -2.07 0.83 2.31; C16 -3.24 0.13 2.86; H17 -3.38 -0.82 2.34; H18 -4.16 0.75 2.71; H19 -3.14 -0.05 3.95; C20 -0.75 -3.93 2.49; H21 0.33 -3.89 2.57; C22 -1.56 -5.09 2.56; H23 -1.20 -6.12 2.66; C24 -2.92 -4.68 2.63; H25 -3.79 -5.33 2.77; C26 -2.96 -3.27 2.62; H27 -3.85 -2.68 2.84; C28 -1.60 -2.76 2.51; H29 -1.29 -1.87 3.09; Hf(s) -2.01 0.98 0.00; Hf(s) 1.17 1.76 0.00; Hf(s) -1.20 -2.22 0.00; Hf(s) 1.93 -1.41 -0.02; N(s) -0.06 -0.21 -0.01"}}, "notes": ["Whatever has over nine atoms other than H is in a wider cell than the rest. Each energy is taken against its own cell's clean slab."], "run_times": ["a search for a fragment's poses with the learned potential PET-MAD (149 atoms): 1,849 s on 16 vCPUs (AMD EPYC).", "a search for a step's saddles with the learned potential PET-MAD (149 atoms): 3,464 s on 16 vCPUs (AMD EPYC).", "rev-vdW-DF2 search for a saddle and its ends in our DFT code, with the learned potential PET-MAD choosing the steps, 2 runs (149 atoms): 2,466 to 2,553 s each on 16 vCPUs (AMD EPYC).", "rev-vdW-DF2 relaxation of a slab in our DFT code (120 atoms): 125 s on 16 vCPUs (AMD EPYC).", "a run of our DFT code that needed more memory, 2 runs (120 to 149 atoms): 196 to 1,107 s each on 16 vCPUs (AMD EPYC, Intel Xeon).", "rev-vdW-DF2 single point on a slab in our DFT code, with a search for lower electronic states, 2 runs (120 to 149 atoms): 702 to 928 s each on 32 vCPUs (AMD EPYC).", "r²SCAN+rVV10 single point on a slab in our DFT code, with a search for lower electronic states, 2 runs (120 to 149 atoms): 595 to 899 s each on 16 vCPUs (Intel Xeon).", "optB88-vdW single point on a slab in our DFT code, with a search for lower electronic states, 2 runs (120 to 149 atoms): 219 to 419 s each on 16 vCPUs (AMD EPYC, Intel Xeon).", "RPBE single point on a slab in our DFT code, with a search for lower electronic states, 2 runs (120 to 149 atoms): 162 to 442 s each on 16 vCPUs (AMD EPYC, Intel Xeon).", "rev-vdW-DF2 single point on a slab in our DFT code, with a search for lower electronic states (120 atoms): 70 s on 16 vCPUs (AMD EPYC).", "searches for saddles and their ends with a learned potential, and not DFT (149 atoms): 42 s on one shared H100.", "rev-vdW-DF2 force constants of an adsorbate by finite differences in our DFT code, 5 runs (149 atoms): 1,314 to 6,758 s each on 16 vCPUs (AMD EPYC, Intel Xeon)."]}